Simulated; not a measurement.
{"material": "amorphous Y₀.₈Sr₀.₂O₁.₂N₀.₁₃ on SiGe₃", "family": "amorphous insulators on silicon, germanium and other cubic channels", "design": {"channel": "SiGe3", "host": "Y", "guest": "Sr", "share": 0.2, "nitrogen": 0.1}, "what": "one periodic stack of amorphous Y₀.₈Sr₀.₂O₁.₂N₀.₁₃ and SiGe₃(001), with two interfaces", "formula": "Sr10Y40Ge64N8O74Si24", "method": "A stack is periodic, with two abrupt interfaces on SiGe₃(001), and has no native oxide, interlayer, hydrogen or fixed charge. The insulator has just enough extra anions to take the electrons of the faces' cut bonds. The channel is an unstrained, ordered cell of eight atoms, and not a random alloy. The insulator was melted and quenched between the faces by the learned potential PET-MAD, with every mass set to 25 u, under restraints that keep the channel whole, its back bonds free of anions, the anions apart and the film unpolarised. Then r²SCAN relaxed it for up to about eight steps at one k-point, with the channel's inner planes held, and lined up the two sides by the potentials at their atoms. The insulator's edges are medians over 6 cells of the glass alone, which PET-MAD quenched and r²SCAN relaxed. They are from PBE0 with 1/ε∞ of exact exchange, in one snapshot of PET-MAD's zero-point and 300 K vibrations. The channel's edges are HSE06's at r²SCAN's lattice, with the valence edge raised as spin–orbit coupling raises r²SCAN's. The code is our DFT code, but for the channel's lattice and spin–orbit shift and the glass's ε∞, which are VASP's.", "check_against_measurements": {"summary": "This method failed its check, against internal photoemission from one group on 12 channels and photoemission from seven groups on silicon. Between channels, a change in the insulator's conduction edge over the channel's valence edge was 0.68 eV off (root mean square), where 0.5 was allowed and predicting no change gives 0.70. A change of insulator was 0.69 eV off for electrons, against 0.64, and 0.87 for holes, against 0.92. Without silica, both were about twice as far off as predicting no change. Against internal photoemission, the conduction edges of insulators other than silica lay 0.5 eV too low on silicon, on average, and 0.5 eV too high on germanium. Barriers for holes were 0.7 eV too high on average, and Al₂O₃'s and HfO₂'s on silicon 0.9 to 2.3 eV too high. Nine of the alloy channels weren't compared, SiGe among them. The channel's gap, which the barrier for electrons subtracts, is unchecked, as are the density, the permittivity and the bonds.", "properties": {}}, "caveats": ["The potential feels no long-range field, and it sets where the ions near the interface end up, and so the interface's dipole. Melting eight pairs again in r²SCAN moved their mean barriers by up to 0.7 eV, and the standard errors leave that out.", "A stack has a gap if r²SCAN gives it over 0.3 eV at its one k-point. The others are averaged in, and the mean is unsound if they are the majority.", "By our own rule, a cell is partly crystallised if its cations' strongest Bragg peak is over half a perfect crystal's. Glassy ones have 0.15 to 0.4 of it, and some lie between.", "The hybrid's gaps of these glasses can miss those of real films by about 2 eV either way. Silica's is 9.9 eV against a measured 8.9 (Afanas'ev and Stesmans, 2000)."], "this_stack": {"electron_barrier_ev": 2.234, "hole_barrier_ev": 1.114, "r2scan_gap_at_one_k_point_ev": 0.045}, "mean_of_all_stacks": {"electron_barrier_ev": 1.843, "hole_barrier_ev": 1.515, "percent_with_a_gap": 50.0}, "partly_crystallised": false, "strongest_bragg_peak_of_the_cations": 0.31, "mean_atom_of_the_channel_faces": {"bonds_to_insulator_anions": 1.875, "bonds_to_insulator_cations": 0.0, "bonds_along_the_face": 0.125, "share_with_under_four_bonds": 0.0}, "largest_force_left_ev_angstrom": 0.19, "quench_ps": 13.8, "structure_from_learned_potential": {"lattice_angstrom": [[11.229, 0.0, 0.0], [0.0, 11.229, 0.0], [0.0, 0.0, 33.541]], "sites_fractional": [["Ge", 0.028, 0.0117, 0.4191], ["Ge", 0.2218, 0.2397, 0.4178], ["Ge", 0.0065, 0.5043, 0.4183], ["Ge", 0.3062, 0.8054, 0.4331], ["Ge", 0.507, 0.9962, 0.4138], ["Ge", 0.7024, 0.2122, 0.4156], ["Ge", 0.5199, 0.5161, 0.4113], ["Ge", 0.7453, 0.7371, 0.4185], ["Ge", 0.3691, 0.1233, 0.3773], ["Ge", 0.364, 0.6387, 0.3794], ["Ge", 0.8719, 0.1169, 0.3792], ["Ge", 0.8858, 0.6297, 0.3748], ["Si", 0.1165, 0.3728, 0.3745], ["Si", 0.1503, 0.877, 0.381], ["Si", 0.6234, 0.3675, 0.3721], ["Si", 0.6313, 0.8728, 0.3742], ["Si", 0.251, 0.0001, 0.3352], ["Si", 0.2478, 0.5, 0.3369], ["Si", 0.7522, 0.9971, 0.335], ["Si", 0.7532, 0.5, 0.3354], ["Ge", 0.9937, 0.2463, 0.3353], ["Ge", 0.0133, 0.7598, 0.3367], ["Ge", 0.4935, 0.2476, 0.334], ["Ge", 0.5007, 0.7492, 0.3352], ["Ge", 0.1264, 0.1236, 0.2929], ["Ge", 0.3736, 0.3764, 0.2929], ["Ge", 0.1264, 0.6236, 0.2929], ["Ge", 0.3736, 0.8764, 0.2929], ["Ge", 0.6264, 0.1236, 0.2929], ["Ge", 0.8736, 0.3764, 0.2929], ["Ge", 0.6264, 0.6236, 0.2929], ["Ge", 0.8736, 0.8764, 0.2929], ["Ge", 0.0014, 0.9986, 0.2502], ["Ge", 0.2486, 0.2514, 0.2502], ["Ge", 0.0014, 0.4986, 0.2502], ["Ge", 0.2486, 0.7514, 0.2502], ["Ge", 0.5014, 0.9986, 0.2502], ["Ge", 0.7486, 0.2514, 0.2502], ["Ge", 0.5014, 0.4986, 0.2502], ["Ge", 0.7486, 0.7514, 0.2502], ["Ge", 0.3736, 0.1236, 0.2083], ["Ge", 0.3736, 0.6236, 0.2083], ["Ge", 0.8736, 0.1236, 0.2083], ["Ge", 0.8736, 0.6236, 0.2083], ["Si", 0.1264, 0.3764, 0.2083], ["Si", 0.1264, 0.8764, 0.2083], ["Si", 0.6264, 0.3764, 0.2083], ["Si", 0.6264, 0.8764, 0.2083], ["Si", 0.2486, 0.9986, 0.1674], ["Si", 0.2486, 0.4986, 0.1674], ["Si", 0.7486, 0.9986, 0.1674], ["Si", 0.7486, 0.4986, 0.1674], ["Ge", 0.0014, 0.2514, 0.1674], ["Ge", 0.0014, 0.7514, 0.1674], ["Ge", 0.5014, 0.2514, 0.1674], ["Ge", 0.5014, 0.7514, 0.1674], ["Ge", 0.1264, 0.1236, 0.1255], ["Ge", 0.3736, 0.3764, 0.1255], ["Ge", 0.1264, 0.6236, 0.1255], ["Ge", 0.3736, 0.8764, 0.1255], ["Ge", 0.6264, 0.1236, 0.1255], ["Ge", 0.8736, 0.3764, 0.1255], ["Ge", 0.6264, 0.6236, 0.1255], ["Ge", 0.8736, 0.8764, 0.1255], ["Ge", 0.0065, 0.9981, 0.0813], ["Ge", 0.2455, 0.251, 0.0813], ["Ge", 0.0024, 0.5037, 0.082], ["Ge", 0.2448, 0.7528, 0.0794], ["Ge", 0.4963, 0.0061, 0.0835], ["Ge", 0.7467, 0.2485, 0.085], ["Ge", 0.4969, 0.5072, 0.082], ["Ge", 0.7458, 0.751, 0.0809], ["Ge", 0.3703, 0.1239, 0.0391], ["Ge", 0.3686, 0.6252, 0.0363], ["Ge", 0.8733, 0.1262, 0.0432], ["Ge", 0.8718, 0.6208, 0.0378], ["Si", 0.1282, 0.3826, 0.0396], ["Si", 0.1288, 0.8833, 0.0345], ["Si", 0.6279, 0.3787, 0.0454], ["Si", 0.6219, 0.8892, 0.0428], ["Si", 0.2779, 0.9881, 0.9917], ["Si", 0.2719, 0.4732, 0.9941], ["Si", 0.7628, 0.9922, 0.0022], ["Si", 0.7862, 0.4441, 0.0056], ["Ge", 0.9533, 0.2976, 0.0081], ["Ge", 0.977, 0.7703, 0.9946], ["Ge", 0.4916, 0.2716, 0.003], ["Ge", 0.4889, 0.7774, 0.0001], ["O", 0.3755, 0.8845, 0.9807], ["O", 0.211, 0.517, 0.9537], ["O", 0.1352, 0.398, 0.6043], ["O", 0.8453, 0.0702, 0.792], ["N", 0.4334, 0.8936, 0.4485], ["O", 0.2801, 0.3279, 0.4571], ["O", 0.8467, 0.8759, 0.9923], ["Sr", 0.0056, 0.7228, 0.4853], ["Y", 0.6349, 0.3248, 0.7524], ["O", 0.5142, 0.731, 0.7915], ["Y", 0.9147, 0.2295, 0.7584], ["O", 0.5185, 0.371, 0.6103], ["Sr", 0.5778, 0.8204, 0.5046], ["O", 0.8473, 0.5361, 0.8803], ["O", 0.6552, 0.6014, 0.4198], ["N", 0.6115, 0.0943, 0.4399], ["Sr", 0.9942, 0.5903, 0.7433], ["O", 0.1218, 0.5813, 0.4426], ["O", 0.7735, 0.3035, 0.7968], ["Y", 0.4525, 0.8154, 0.7382], ["Y", 0.4957, 0.3835, 0.8442], ["Sr", 0.3756, 0.466, 0.7474], ["Y", 0.2982, 0.535, 0.469], ["Y", 0.7946, 0.0045, 0.5911], ["O", 0.7494, 0.7897, 0.7979], ["Y", 0.866, 0.6964, 0.8422], ["O", 0.1213, 0.2165, 0.5273], ["Y", 0.1957, 0.213, 0.7156], ["O", 0.2673, 0.7319, 0.4782], ["O", 0.5061, 0.0209, 0.8434], ["O", 0.7114, 0.4648, 0.5367], ["O", 0.2782, 0.2242, 0.7746], ["O", 0.0964, 0.7503, 0.7753], ["O", 0.5027, 0.2609, 0.5304], ["Y", 0.6113, 0.8531, 0.8383], ["Y", 0.7247, 0.4828, 0.4726], ["Sr", 0.5122, 0.8169, 0.6122], ["Y", 0.0864, 0.1653, 0.9173], ["Sr", 0.6452, 0.5829, 0.9168], ["O", 0.7771, 0.8003, 0.6013], ["O", 0.8501, 0.5579, 0.7954], ["O", 0.3102, 0.8923, 0.7833], ["Y", 0.2647, 0.9818, 0.651], ["N", 0.3095, 0.4787, 0.5319], ["O", 0.2847, 0.5012, 0.8154], ["Y", 0.6901, 0.1492, 0.8324], ["Y", 0.7057, 0.6472, 0.6721], ["O", 0.3182, 0.6702, 0.7295], ["Y", 0.5079, 0.1613, 0.5897], ["N", 0.6549, 0.4994, 0.71], ["N", 0.9884, 0.7349, 0.9432], ["O", 0.0889, 0.4097, 0.8766], ["O", 0.3111, 0.213, 0.5882], ["Y", 0.9008, 0.396, 0.8394], ["Y", 0.6757, 0.6129, 0.7705], ["Sr", 0.4384, 0.1385, 0.904], ["O", 0.909, 0.4884, 0.4593], ["O", 0.9341, 0.2616, 0.6167], ["N", 0.7955, 0.4963, 0.6234], ["O", 0.0278, 0.3472, 0.7912], ["Y", 0.9473, 0.0344, 0.8477], ["N", 0.3272, 0.0383, 0.7117], ["O", 0.3228, 0.5616, 0.618], ["O", 0.034, 0.0817, 0.7311], ["Y", 0.6591, 0.3533, 0.6618], ["O", 0.4619, 0.0249, 0.6333], ["Y", 0.2621, 0.7042, 0.806], ["O", 0.6106, 0.0096, 0.5496], ["O", 0.0076, 0.3219, 0.701], ["O", 0.7524, 0.9911, 0.8674], ["Y", 0.2741, 0.5172, 0.8863], ["O", 0.7351, 0.0467, 0.9587], ["Y", 0.6408, 0.1556, 0.5029], ["O", 0.113, 0.1369, 0.4408], ["Y", 0.3259, 0.3756, 0.6323], ["Y", 0.5085, 0.49, 0.5562], ["Y", 0.1513, 0.9171, 0.7443], ["O", 0.5197, 0.2664, 0.6977], ["O", 0.6167, 0.2645, 0.8807], ["O", 0.2692, 0.3779, 0.6918], ["O", 0.7287, 0.2928, 0.461], ["O", 0.1187, 0.1345, 0.8539], ["O", 0.0675, 0.6085, 0.6613], ["Y", 0.792, 0.3216, 0.5773], ["Y", 0.8237, 0.8932, 0.9199], ["O", 0.5777, 0.6701, 0.5579], ["Y", 0.2474, 0.6799, 0.6678], ["O", 0.4663, 0.5279, 0.8847], ["O", 0.9857, 0.8397, 0.8569], ["O", 0.2263, 0.7063, 0.8708], ["O", 0.9939, 0.636, 0.5531], ["Y", 0.4074, 0.0748, 0.7872], ["O", 0.8376, 0.7217, 0.7097], ["O", 0.5586, 0.2212, 0.96], ["O", 0.7664, 0.735, 0.4719], ["O", 0.5743, 0.7269, 0.962], ["O", 0.8145, 0.1765, 0.5321], ["O", 0.7586, 0.4316, 0.9583], ["O", 0.1437, 0.8527, 0.6844], ["O", 0.5614, 0.7781, 0.683], ["O", 0.8446, 0.9897, 0.6538], ["Y", 0.1042, 0.1971, 0.5917], ["O", 0.5644, 0.9857, 0.7498], ["O", 0.3769, 0.376, 0.9862], ["O", 0.5614, 0.4698, 0.7895], ["O", 0.2401, 0.0574, 0.9512], ["O", 0.6921, 0.1917, 0.6117], ["O", 0.5018, 0.4982, 0.4649], ["O", 0.132, 0.1279, 0.6519], ["Sr", 0.7821, 0.9212, 0.7429], ["Y", 0.187, 0.3049, 0.8269], ["Y", 0.1111, 0.8385, 0.9044], ["Y", 0.7981, 0.629, 0.5717], ["Sr", 0.9871, 0.5039, 0.9326], ["Y", 0.5146, 0.0773, 0.6939], ["O", 0.3034, 0.8112, 0.6237], ["Y", 0.1761, 0.5623, 0.5736], ["Y", 0.9342, 0.1463, 0.672], ["O", 0.5341, 0.2236, 0.7964], ["O", 0.7719, 0.2285, 0.7073], ["Y", 0.7497, 0.2359, 0.9283], ["O", 0.958, 0.2749, 0.9552], ["O", 0.9817, 0.0312, 0.5687], ["O", 0.3372, 0.3033, 0.8719], ["O", 0.7179, 0.7571, 0.8824], ["Sr", 0.9568, 0.801, 0.6513], ["Y", 0.9828, 0.103, 0.509], ["N", 0.9909, 0.0035, 0.9157], ["Y", 0.9887, 0.4361, 0.6487], ["O", 0.9836, 0.9481, 0.4654], ["O", 0.8617, 0.222, 0.8738], ["Y", 0.3034, 0.2822, 0.522]]}, "structure_after_r2scan": {"lattice_angstrom": [[11.229, 0.0, 0.0], [0.0, 11.229, 0.0], [0.0, 0.0, 33.541]], "sites_fractional": [["Ge", 0.0296, 0.0081, 0.4195], ["Ge", 0.2219, 0.2369, 0.4202], ["Ge", 0.0, 0.4968, 0.4196], ["Ge", 0.3097, 0.7963, 0.4323], ["Ge", 0.506, 0.9908, 0.4147], ["Ge", 0.7032, 0.2061, 0.4176], ["Ge", 0.5234, 0.5149, 0.4112], ["Ge", 0.7427, 0.7365, 0.4195], ["Ge", 0.3696, 0.1235, 0.3782], ["Ge", 0.3673, 0.6325, 0.379], ["Ge", 0.8718, 0.1139, 0.38], ["Ge", 0.8849, 0.6288, 0.3757], ["Si", 0.1156, 0.3688, 0.3757], ["Si", 0.1513, 0.8761, 0.3807], ["Si", 0.6282, 0.3663, 0.3734], ["Si", 0.631, 0.8697, 0.3738], ["Si", 0.2521, 0.0011, 0.3354], ["Si", 0.2455, 0.4979, 0.3372], ["Si", 0.7513, 0.9959, 0.3353], ["Si", 0.7536, 0.5, 0.3359], ["Ge", 0.9934, 0.2441, 0.3357], ["Ge", 0.0122, 0.7587, 0.3369], ["Ge", 0.4954, 0.2487, 0.3349], ["Ge", 0.5001, 0.7478, 0.3352], ["Ge", 0.1264, 0.1236, 0.2929], ["Ge", 0.3736, 0.3764, 0.2929], ["Ge", 0.1264, 0.6236, 0.2929], ["Ge", 0.3736, 0.8764, 0.2929], ["Ge", 0.6264, 0.1236, 0.2929], ["Ge", 0.8736, 0.3764, 0.2929], ["Ge", 0.6264, 0.6236, 0.2929], ["Ge", 0.8736, 0.8764, 0.2929], ["Ge", 0.0014, 0.9986, 0.2502], ["Ge", 0.2486, 0.2514, 0.2502], ["Ge", 0.0014, 0.4986, 0.2502], ["Ge", 0.2486, 0.7514, 0.2502], ["Ge", 0.5014, 0.9986, 0.2502], ["Ge", 0.7486, 0.2514, 0.2502], ["Ge", 0.5014, 0.4986, 0.2502], ["Ge", 0.7486, 0.7514, 0.2502], ["Ge", 0.3736, 0.1236, 0.2083], ["Ge", 0.3736, 0.6236, 0.2083], ["Ge", 0.8736, 0.1236, 0.2083], ["Ge", 0.8736, 0.6236, 0.2083], ["Si", 0.1264, 0.3764, 0.2083], ["Si", 0.1264, 0.8764, 0.2083], ["Si", 0.6264, 0.3764, 0.2083], ["Si", 0.6264, 0.8764, 0.2083], ["Si", 0.2486, 0.9986, 0.1674], ["Si", 0.2486, 0.4986, 0.1674], ["Si", 0.7486, 0.9986, 0.1674], ["Si", 0.7486, 0.4986, 0.1674], ["Ge", 0.0014, 0.2514, 0.1674], ["Ge", 0.0014, 0.7514, 0.1674], ["Ge", 0.5014, 0.2514, 0.1674], ["Ge", 0.5014, 0.7514, 0.1674], ["Ge", 0.1264, 0.1236, 0.1255], ["Ge", 0.3736, 0.3764, 0.1255], ["Ge", 0.1264, 0.6236, 0.1255], ["Ge", 0.3736, 0.8764, 0.1255], ["Ge", 0.6264, 0.1236, 0.1255], ["Ge", 0.8736, 0.3764, 0.1255], ["Ge", 0.6264, 0.6236, 0.1255], ["Ge", 0.8736, 0.8764, 0.1255], ["Ge", 0.0047, 0.9985, 0.0814], ["Ge", 0.244, 0.252, 0.0818], ["Ge", 0.0001, 0.5046, 0.0821], ["Ge", 0.2444, 0.7534, 0.079], ["Ge", 0.4944, 0.0071, 0.0838], ["Ge", 0.7447, 0.2502, 0.0854], ["Ge", 0.4946, 0.5093, 0.0821], ["Ge", 0.7441, 0.7526, 0.0811], ["Ge", 0.3671, 0.1242, 0.0391], ["Ge", 0.3683, 0.6271, 0.0346], ["Ge", 0.8706, 0.1268, 0.0436], ["Ge", 0.8675, 0.6209, 0.0374], ["Si", 0.1241, 0.381, 0.0398], ["Si", 0.124, 0.8819, 0.0339], ["Si", 0.623, 0.3782, 0.0457], ["Si", 0.6193, 0.8901, 0.043], ["Si", 0.2716, 0.9894, 0.9921], ["Si", 0.2668, 0.4723, 0.9951], ["Si", 0.7602, 0.993, 0.0031], ["Si", 0.7806, 0.4429, 0.006], ["Ge", 0.9485, 0.297, 0.0078], ["Ge", 0.9706, 0.7695, 0.9935], ["Ge", 0.4872, 0.2721, 0.0029], ["Ge", 0.4886, 0.7842, 0.9984], ["O", 0.3711, 0.8887, 0.9803], ["O", 0.2038, 0.5143, 0.9545], ["O", 0.1542, 0.3759, 0.6052], ["O", 0.8284, 0.0655, 0.7924], ["N", 0.4346, 0.8862, 0.4488], ["O", 0.2784, 0.3178, 0.4608], ["O", 0.8432, 0.8773, 0.9921], ["Sr", 0.0112, 0.7154, 0.4859], ["Y", 0.6289, 0.3382, 0.7525], ["O", 0.4901, 0.7385, 0.7948], ["Y", 0.8989, 0.2205, 0.7591], ["O", 0.5305, 0.3589, 0.6113], ["Sr", 0.5818, 0.8115, 0.5086], ["O", 0.833, 0.5346, 0.8811], ["O", 0.645, 0.61, 0.428], ["N", 0.6129, 0.0865, 0.44], ["Sr", 0.9825, 0.5591, 0.7504], ["O", 0.1178, 0.5622, 0.4458], ["O", 0.76, 0.3001, 0.7968], ["Y", 0.4491, 0.8203, 0.7379], ["Y", 0.476, 0.385, 0.8424], ["Sr", 0.3514, 0.4422, 0.7481], ["Y", 0.2987, 0.5235, 0.4721], ["Y", 0.8085, 0.9964, 0.5898], ["O", 0.7349, 0.7881, 0.7961], ["Y", 0.8471, 0.6946, 0.8421], ["O", 0.1414, 0.1947, 0.5304], ["Y", 0.1788, 0.1978, 0.7169], ["O", 0.2642, 0.7234, 0.4762], ["O", 0.4907, 0.026, 0.8426], ["O", 0.7232, 0.4596, 0.5389], ["O", 0.2593, 0.2276, 0.775], ["O", 0.1045, 0.7209, 0.7748], ["O", 0.5051, 0.2214, 0.5307], ["Y", 0.5988, 0.8591, 0.8367], ["Y", 0.7111, 0.4648, 0.4761], ["Sr", 0.5639, 0.8293, 0.6218], ["Y", 0.0769, 0.1648, 0.9171], ["Sr", 0.6325, 0.583, 0.917], ["O", 0.7944, 0.7893, 0.6023], ["O", 0.8252, 0.5558, 0.7968], ["O", 0.2941, 0.8898, 0.7796], ["Y", 0.2899, 0.9807, 0.6554], ["N", 0.3182, 0.474, 0.5346], ["O", 0.2807, 0.4902, 0.8167], ["Y", 0.6689, 0.1482, 0.8304], ["Y", 0.7466, 0.6407, 0.6746], ["O", 0.3368, 0.6546, 0.7281], ["Y", 0.5248, 0.1553, 0.5931], ["N", 0.6909, 0.4948, 0.7118], ["N", 0.9738, 0.7327, 0.9416], ["O", 0.0753, 0.4072, 0.8772], ["O", 0.3259, 0.1955, 0.5958], ["Y", 0.8825, 0.3936, 0.8404], ["Y", 0.6548, 0.6204, 0.7685], ["Sr", 0.4279, 0.1404, 0.9048], ["O", 0.891, 0.485, 0.4569], ["O", 0.9513, 0.254, 0.6176], ["N", 0.8153, 0.4851, 0.6249], ["O", 0.0094, 0.3505, 0.7909], ["Y", 0.9258, 0.0361, 0.8484], ["N", 0.3352, 0.0552, 0.7135], ["O", 0.3512, 0.5434, 0.6184], ["O", 0.0186, 0.068, 0.7314], ["Y", 0.6732, 0.3537, 0.662], ["O", 0.4941, 0.0301, 0.6424], ["Y", 0.2749, 0.6948, 0.8063], ["O", 0.6271, 0.992, 0.5537], ["O", 0.9868, 0.3086, 0.7025], ["O", 0.7342, 0.9943, 0.8689], ["Y", 0.262, 0.5129, 0.888], ["O", 0.7293, 0.0478, 0.9596], ["Y", 0.6518, 0.1334, 0.505], ["O", 0.113, 0.1333, 0.4411], ["Y", 0.3432, 0.3557, 0.6399], ["Y", 0.4899, 0.5107, 0.571], ["Y", 0.1314, 0.8897, 0.7449], ["O", 0.5006, 0.2989, 0.6941], ["O", 0.6018, 0.2663, 0.8784], ["O", 0.2307, 0.376, 0.6909], ["O", 0.7313, 0.2779, 0.4642], ["O", 0.0986, 0.1353, 0.8535], ["O", 0.1002, 0.6046, 0.6394], ["Y", 0.8098, 0.3157, 0.5774], ["Y", 0.8034, 0.8891, 0.9206], ["O", 0.5879, 0.674, 0.5633], ["Y", 0.2696, 0.6696, 0.6672], ["O", 0.4534, 0.524, 0.8848], ["O", 0.969, 0.8399, 0.8552], ["O", 0.218, 0.7004, 0.8698], ["O", 0.0004, 0.6199, 0.5509], ["Y", 0.3884, 0.0756, 0.7868], ["O", 0.8895, 0.7173, 0.7055], ["O", 0.5521, 0.2248, 0.9588], ["O", 0.7718, 0.7599, 0.4707], ["O", 0.5748, 0.7467, 0.9582], ["O", 0.8277, 0.1594, 0.5336], ["O", 0.7501, 0.4318, 0.9587], ["O", 0.1676, 0.8404, 0.6845], ["O", 0.6107, 0.7675, 0.7001], ["O", 0.8456, 0.9779, 0.6527], ["Y", 0.1202, 0.1785, 0.5951], ["O", 0.557, 0.9853, 0.7536], ["O", 0.3718, 0.3756, 0.986], ["O", 0.5417, 0.4768, 0.7869], ["O", 0.2307, 0.0617, 0.9524], ["O", 0.7116, 0.1892, 0.6121], ["O", 0.495, 0.4774, 0.4619], ["O", 0.1299, 0.1048, 0.6551], ["Sr", 0.7706, 0.9128, 0.7388], ["Y", 0.1694, 0.3049, 0.8279], ["Y", 0.0961, 0.8296, 0.9018], ["Y", 0.8098, 0.6167, 0.5731], ["Sr", 0.9739, 0.5017, 0.9332], ["Y", 0.5259, 0.1038, 0.7013], ["O", 0.3616, 0.8071, 0.6368], ["Y", 0.1719, 0.5473, 0.5784], ["Y", 0.9266, 0.1366, 0.6718], ["O", 0.5169, 0.2267, 0.7911], ["O", 0.7435, 0.2064, 0.7081], ["Y", 0.7365, 0.2355, 0.9276], ["O", 0.949, 0.2712, 0.9547], ["O", 0.9974, 0.0126, 0.57], ["O", 0.3215, 0.3003, 0.8722], ["O", 0.702, 0.7571, 0.8805], ["Sr", 0.985, 0.8034, 0.6461], ["Y", 0.9986, 0.0889, 0.5113], ["N", 0.9792, 0.9982, 0.9153], ["Y", 0.0134, 0.4229, 0.6502], ["O", 0.9917, 0.9414, 0.4656], ["O", 0.8479, 0.2208, 0.8734], ["Y", 0.3166, 0.2748, 0.5264]]}, "definitions": "The barrier for holes is the channel's valence edge less the insulator's, and that for electrons is the insulator's conduction edge less the channel's. By our own rule, the glass's valence edge passes over one filled level for every 20 anions, which in oxides usually puts it 0.2 to 0.7 eV under the highest, and with nitrogen can put it further. Its conduction edge passes over up to as many empty levels that are spread over fewer than ten atoms.", "run_times": ["r²SCAN and HSE06 on the channel's crystal in our DFT code (8 atoms): 227 s on 16 vCPUs (AMD EPYC).", "melt, quench and vibrations of the glass with PET-MAD, 6 runs (105 atoms): 1,587 to 2,153 s each on 4 vCPUs (AMD EPYC).", "r²SCAN relaxation of the glass in our DFT code, 6 runs (105 atoms): 114 to 481 s each on 16 vCPUs (AMD EPYC, Intel Xeon).", "levels of the glass in our DFT code, once with HSE06 and twice with dielectric-dependent PBE0, 6 runs (105 atoms): 226 to 676 s each on 16 vCPUs (AMD EPYC, Intel Xeon).", "melt and quench of the insulator on the channel with PET-MAD, 10 runs (220 atoms): 1,095 to 3,314 s each on 16 vCPUs (AMD EPYC).", "r²SCAN relaxation of the stack in our DFT code, 10 runs (220 atoms): 215 to 491 s each on 16 vCPUs (AMD EPYC, Intel Xeon)."]}